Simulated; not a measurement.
{"formula": "Y2Pd2Ge3", "space_group": "Cmcm", "property": "orbital make-up of the electronic states", "method": {"name": "r²SCAN, with Löwdin's projections of the states", "program": "our DFT code", "known_error": "In our tests on 61 crystals, our DFT code and VASP agreed within 0.05 eV on a centre and 1 point on a share nine times in ten, but another choice of orbitals often changes a share by 10 to 60% of itself, and typically moves a centre by 0.1 eV, or by 0.3 for an early metal's d and 0.7 for a metal's p."}, "notes": ["Our DFT code projects the states on free atoms' orbitals, made orthogonal by Löwdin's method, and our own script averages over energy, so counts and shares are approximate.", "A shell's centre is the mean energy of the middle 80% of its filled states, over all its element's atoms, and its marks are the means around their 10% and 90% points. Its count includes its share of the bonds, so a formally empty shell has one too.", "Energies are from the Fermi level, and states are counted down to −12 eV, or −17 for Y 4d, Ge 4s and Ge 4p. A shell may have gaps between its marks, so its centre is a mean and needn't be a level. Weight in a distant band can pull a mark far out, and the centre too.", "Densities of states are of both spins, and are converged to about 5%, except beside narrow peaks and in dips. Those at the Fermi level are averaged over about 0.1 eV, so beside a steep edge they take in its tail.", "The rest of the states lies in shells that aren't named, such as most elements' outer s, or in no orbital, as between the atoms. Most metals' empty p shells aren't projected on, so their neighbours' counts and shares take in part of that weight.", "The d shell of Y is wide enough to take in part of the neighbours' states, so its weight in the filled states and at the Fermi level can be too high."], "values": {"filled_shells": {"Y 4d": {"electrons_per_atom": 2.1, "centre_eV": -2.66, "lower_mark_eV": -8.0, "upper_mark_eV": -0.4}, "Pd 4d": {"electrons_per_atom": 9.2, "centre_eV": -3.64, "lower_mark_eV": -5.2, "upper_mark_eV": -2.0}, "Ge 4s": {"electrons_per_atom": 1.3, "centre_eV": -9.19, "lower_mark_eV": -11.2, "upper_mark_eV": -4.0}, "Ge 4p": {"electrons_per_atom": 2.9, "centre_eV": -3.36, "lower_mark_eV": -6.5, "upper_mark_eV": -0.9}}, "states_at_the_fermi_level_per_eV_per_atom": 0.44, "mean_states_per_eV_per_atom_in_ranges_from_the_fermi_level": {"−1.5 to 0 eV": 0.46, "−0.3 to 0 eV": 0.4, "0 to 0.3 eV": 0.48, "0 to 1.5 eV": 0.32}, "shares_at_the_fermi_level_percent": {"Y 4d": 38, "Ge 4p": 32, "Pd 4d": 22, "Ge 4s": 2, "the rest": 6}, "states_at_the_fermi_level_per_eV_per_atom_of_its_element": {"Y 4d": 0.59, "Pd 4d": 0.34, "Ge 4s": 0.018, "Ge 4p": 0.33}}, "structure": {"cell": {"a": 4.207, "b": 18.158, "c": 7.012}, "sites": [["Y", "4c", 0, 0.0538, 0.25], ["Y", "4c", 0, 0.8445, 0.25], ["Pd", "8f", 0, 0.3051, 0.549], ["Ge", "4c", 0, 0.2232, 0.25], ["Ge", "8f", 0, 0.4372, 0.0665]], "relaxed_in": "r²SCAN", "starting_structure": "a calculated one from the Alexandria database"}, "ground_state": {"method": "r²SCAN", "program": "our DFT code", "energy_above_hull_meV_per_atom": 4, "magnetic_order": "none"}, "notes_on_the_results": {"notes": ["Within 1.5 eV of the Fermi level the density of states, per eV and atom and averaged over about 0.1 eV, is highest (0.65) at −1.25 eV. Within 1.5 eV of the Fermi level it is lowest (0.17) at +0.65 eV."]}, "run_times": {"this_property": ["Our DFT code, r²SCAN single point with density of states (14 atoms, 405 k-points, 2,560-point k-mesh for the density of states): 77 s on 16 vCPUs (AMD EPYC)."]}}